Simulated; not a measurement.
{"formula": "CaSc4In5", "space_group": "P4/mmm", "property": "magnetic moments under pressure", "method": {"name": "r²SCAN, from cells of slightly less and more volume with the shape and atoms relaxed, at 0 K", "program": "dft", "known_error": "In our tests of r²SCAN on three strongly magnetic metals, the net moment's fall with pressure was within 12% of the measured one in two of them, but three times too small in YFe₂, and in 29 crystals whose d ln m/d ln V was 1 or more, another meta-GGA found no magnetic order in half, and typically differed by a factor of two in the rest."}, "caution": "Some of these results are doubtful; see the notes after them.", "values": {"log_moment_slope_with_log_volume": null, "hydrostatic_bulk_modulus_GPa": 61.1}, "structure": {"cell": {"a": 3.592, "c": 18.159}, "sites": [["Ca", "1a", 0, 0, 0], ["Sc", "2g", 0, 0, 0.2121], ["Sc", "2g", 0, 0, 0.4044], ["In", "1d", 0.5, 0.5, 0.5], ["In", "2h", 0.5, 0.5, 0.1163], ["In", "2h", 0.5, 0.5, 0.3088]], "relaxed_in": "r²SCAN", "starting_structure": "a calculated one from the Alexandria database"}, "ground_state": {"method": "r²SCAN", "program": "dft", "energy_above_hull_meV_per_atom": 45, "magnetic_order": "ferromagnetic", "kind_of_order_is_decided_in_this_method": false}, "notes_on_the_results": {"notes": ["With 2% less and more volume (steps of 0.02 in ln V), and the shape and atoms relaxed, in the same magnetic order, the pressure changes by +1.28 and −1.16 GPa, which is a bulk modulus of 61.1 GPa. Each 1% of volume changes a by 0.38% and c by 0.25%.", "The integral of the spin density's size, which is 0.09 μB per atom, changes by −0.03% when squeezed and by −0.82% when stretched. Those make no single slope, as where the spin state changes. The squeezed side alone gives a d ln m/d ln V of 0.01 and the stretched side −0.41, and neither counts as a result.", "The remaining notes are on the crystal's structure and ground state.", "The magnetic order is undecided, since the lowest states are too close to rank with confidence. DFT often gives a metal weak moments that the real one lacks, so this one's may not be real."]}, "run_times": {"this_property": ["r²SCAN relaxation in a fixed cell, 7 runs (10 atoms, 392 k-points, spin-polarised): from 24 s (2 steps) to 46 s (4 steps) on 16 vCPUs (AMD EPYC), summing to 3.9 min."]}}